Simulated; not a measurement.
{"formula": "LaIrSiN", "space_group": "P4/nmm", "property": "optical response and colour of a metal", "method": {"name": "r²SCAN", "program": "dft", "known_error": "In our tests on 21 metals, its reflectance near 633 nm missed the measured one by 4 percentage points in the median, but by 19 to 28 in copper, TiN and AuAl₂, and in an earlier test by 38 in VN."}, "notes": ["The spectrum is that of independent particles, without local fields or spin–orbit coupling. The free electrons' damping isn't calculated, but taken as 0.1 eV. The transitions between bands are smeared by 0.1 eV, and their lifetimes, which would smooth peaks and dips, are left out.", "A reflectance is a flat surface's at normal incidence, and the colour is that of its mirror reflection in daylight. They and ε are means over polarisations. The film is free-standing and has that mean ε, and the sunlight is AM1.5G. The sphere is far smaller than the wavelength, and a value for a range is a mean over photon energy. The dip is the lowest clear local minimum from 390 to 750 nm, and its place is only rough.", "r²SCAN misplaces the f levels of La, so the transitions from or to them are unreliable.", "The lowest plasmon is taken as the first energy at which ε₁ rises through zero with an ε₂ under 2, or under 5 if that zero is sharp. The strongest peak of energy loss can lie far higher."], "structure": {"origin_choice": 2, "cell": {"a": 4.019, "c": 8.21}, "sites": [["La", "2c", 0.25, 0.25, 0.3385], ["Ir", "2a", 0.75, 0.25, 0], ["Si", "2c", 0.25, 0.25, 0.8469], ["N", "2c", 0.25, 0.25, 0.634]], "relaxed_in": "r²SCAN", "starting_structure": "a calculated one from the Alexandria database"}, "values": {"unscreened_plasma_energy_of_free_electrons_eV": 3.82, "least_unscreened_plasma_energy_over_polarisations_eV": 3.73, "polarisation_of_plasmon_and_onset": "none, as they are those of the mean ε", "lowest_plasmon_eV": 1.03, "interband_onset_eV": 1.23, "width_of_clear_window_above_plasmon_eV": 0.2, "reflectance_percent": {"450 nm": 35, "550 nm": 29, "633 nm": 29, "650 nm": 30}, "permittivity_at_633_nm": {"ε1": 6.6, "ε2": 6.6}, "dip_in_reflectance": {"wavelength_nm": 570, "reflectance_percent": 29}, "interband_ε2": {"0.5 eV": 0.18, "0.75 eV": 0.39, "1 eV": 0.3, "1.25 eV": 1.2, "1.5 eV": 6.1, "2 eV": 6.2, "3 eV": 10, "5 eV": 8.0}, "colour_CIELAB": {"L*": 62, "a*": 2, "b*": -7, "C*": 7}, "sunlight_absorbed_by_an_opaque_piece_percent": 64, "daylight_through_a_10_nm_film_percent": 52, "width_of_hyperbolic_range_eV": 0.0, "absorption_of_a_small_sphere_in_water_um2_per_um3": {"400 to 700 nm": 10, "700 to 1350 nm": 8.5}, "mean_interband_ε2_from_800_to_2500_nm": 1.5}, "ground_state": {"method": "r²SCAN", "program": "dft", "energy_above_hull_meV_per_atom": 0, "magnetic_order": "none"}, "notes_on_the_results": {"notes": ["The free electrons' plasma energy is 3.82 eV (3.7 across c and 4.0 along c). With the transitions between bands, the lowest plasmon lies at 1.03 eV, where the mean ε₁ rises through zero and ε₂, with the free electrons' part, is 1.6.", "Up to 8 eV, the mean ε₂ of the transitions between bands has local peaks of 8.4 at 1.8 eV, 10 at 2.9 eV, 8.9 at 4.8 eV and 8.5 at 5.8 eV. It first reaches 1 at 1.23 eV. It stays under 1 from the plasmon up to 1.23 eV, which is a clear window of 0.20 eV.", "At 633 nm, depending on the polarisation, it reflects 32% across c and 25% along c, a contrast of 6 points by the unrounded values.", "Between 0.5 and 5 eV, a small sphere of it in water absorbs with its most prominent peak at 0.94 eV, where its cross-section for each volume is 48 μm² per μm³ and ε is −3.5 + 2.0i for the polarisation that absorbs most. The sphere's plasmon needs ε₁ near −3.5 and a small ε₂.", "From 7.34 eV to 8 eV, the highest that is looked at, ε₁ is negative for one polarisation and positive for another. But to count as hyperbolic it has to be larger in size than ε₂ in both, and no such range is 0.05 eV wide. Within that stretch it comes nearest at 7.92 eV, where ε is −1.1 + 6.0i across c and 2.8 + 5.1i along c."]}, "run_times": {"this_property": ["r²SCAN single point with independent-particle optics (8 atoms, 432 k-points, 112 bands, k·p interpolation between the k-points): 75 s on 4 vCPUs (AMD EPYC)."]}}